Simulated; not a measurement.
{"formula": "Y2MnCo3Ge4", "space_group": "P-4m2", "property": "electric field gradients and quadrupole couplings", "method": {"name": "r²SCAN", "program": "dft", "known_error": "In our tests on 74 crystals, none a known magnet or with a U, 83 quadrupole couplings lay typically 10% from the measured ones, but small ones can be far off, and in four salts with nearly degenerate d orbitals Fe's Mössbauer splittings were mostly 1.6 to 3 times too large."}, "notes": ["The gradients are for atoms at rest. Vzz is the tensor's principal value of largest size. A coupling is the size of eQVzz/h, for the isotope's tabulated quadrupole moment Q (Stone, IAEA, INDC(NDS)-0833, 2021). A site's number counts its element's sites in the structure's order.", "The gradients are those of the magnetic state, whose order, uneven filling of the orbitals or slight distortion can give a site a gradient or an asymmetry that the structure's symmetry forbids. Where it makes a site's atoms differ, the largest is given. An NQR line leaves out the hyperfine field of that order, which would split it.", "The remaining notes are on the crystal's structure and ground state.", "r²SCAN puts the magnetic metals Cr, Fe and Co too low in energy beside many of their compounds, so one that has been made can seem unstable, most of all where that element is among its competing phases.", "r²SCAN can give a metal moments that are too large, or that the real one lacks, and can choose the wrong order."], "caution": "Some of these results are doubtful; see the notes after them.", "structure": {"cell": {"a": 4.021, "c": 10.103}, "sites": [["Y", "2g", 0, 0.5, 0.2648], ["Mn", "1a", 0, 0, 0], ["Co", "1b", 0.5, 0.5, 0], ["Co", "2g", 0, 0.5, 0.6197], ["Ge", "1c", 0.5, 0.5, 0.5], ["Ge", "1d", 0, 0, 0.5], ["Ge", "2g", 0, 0.5, 0.8483]], "relaxed_in": "r²SCAN", "starting_structure": "a calculated one from the Alexandria database"}, "values": {"sites": {"Y": {"Vzz_1e21_V_per_m2": 2.69, "asymmetry": 0.2}, "Mn": {"Vzz_1e21_V_per_m2": 0.33, "asymmetry": 0.0, "isotope": "55Mn", "quadrupole_coupling_size_MHz": 2.62, "highest_NQR_line_MHz": 0.786}, "Co1": {"Vzz_1e21_V_per_m2": -3.92, "asymmetry": 0.0, "Vzz_axis": "along c", "isotope": "59Co", "quadrupole_coupling_size_MHz": 39.8, "highest_NQR_line_MHz": 8.52}, "Co2": {"Vzz_1e21_V_per_m2": -1.01, "asymmetry": 0.22, "Vzz_axis": "along c (towards a neighbouring Ge)", "isotope": "59Co", "quadrupole_coupling_size_MHz": 10.3, "highest_NQR_line_MHz": 2.19}, "Ge1": {"Vzz_1e21_V_per_m2": -6.46, "asymmetry": 0.0, "isotope": "73Ge", "quadrupole_coupling_size_MHz": 30.6, "highest_NQR_line_MHz": 5.1}, "Ge2": {"Vzz_1e21_V_per_m2": -6.34, "asymmetry": 0.0, "isotope": "73Ge", "quadrupole_coupling_size_MHz": 30.0, "highest_NQR_line_MHz": 5.01}, "Ge3": {"Vzz_1e21_V_per_m2": 2.99, "asymmetry": 0.67, "isotope": "73Ge", "quadrupole_coupling_size_MHz": 14.2, "highest_NQR_line_MHz": 2.27}}}, "ground_state": {"method": "r²SCAN", "program": "dft", "energy_above_hull_meV_per_atom": 58, "magnetic_order": "antiferromagnetic"}, "notes_on_the_results": {"notes": ["By Löwdin's projections, Co1's d orbitals hold 7.77 electrons, and dxy + dx²−y² − (dxz + dyz)/2 − dz² is −0.15, with z along the axis of Vzz; Co2's d orbitals hold 8.05 electrons, and dxy + dx²−y² − (dxz + dyz)/2 − dz² is −0.03, with z along the axis of Vzz. These counts move charge from anions to cations, so they compare only between sites with like neighbours, and to about 0.03 electron. A positive imbalance makes Vzz more positive, but uneven p orbitals, which aren't counted, often outweigh it.", "At Y, Mn, Ge1, Ge2 and Ge3, a coarser mesh of k-points may change the gradient by up to a quarter, or by 0.04 × 10²¹ V/m² where it is small."]}, "run_times": {"this_property": ["r²SCAN single point with electric field gradients, 2 runs (20 atoms, spin-polarised): 70 s (288 k-points) and 99 s (576 k-points) on 16 vCPUs (AMD EPYC).", "r²SCAN single point (20 atoms, 288 k-points, spin-polarised): 83 s on 16 vCPUs (AMD EPYC).", "Together these used 67 vCPU-minutes."]}}